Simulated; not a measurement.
{"formula": "NaGaGe2O6", "space_group": "C2/c", "property": "elastic stiffness", "method": {"name": "r²SCAN, from the stresses under strains of about 1% with the atoms relaxed, at 0 K", "program": "dft", "known_error": "In our tests of r²SCAN on semiconductors and insulators without moments, the bulk modulus was typically 6% from the measured one (167 crystals), and the shear modulus 4%, mostly too high (57)."}, "notes": ["The constants are the independent ones, in Voigt's notation, with x along a and y in the plane of a and b.", "The first three moduli are a polycrystal's, as Hill's means of Reuss's and Voigt's bounds, and they give the sound speeds and the Debye temperature. The hydrostatic bulk modulus is a single crystal's, in the limit of zero pressure. The minimum conductivity is Cahill's estimate of what vibrations alone would carry in the same solid fully disordered, at high temperature, and isn't the crystal's.", "An elastically stable crystal can still have unstable vibrations.", "The remaining notes are on the crystal's structure and ground state.", "The gap in r²SCAN is typically 20 to 30% too narrow, by our tests."], "structure": {"cell": {"a": 9.92, "b": 8.81, "c": 5.465, "beta": 107.34}, "sites": [["Na", "4e", 0, 0.1959, 0.25], ["Ga", "4e", 0, 0.593, 0.25], ["Ge", "8f", 0.2116, 0.0962, 0.7734], ["O", "8f", 0.1034, 0.4188, 0.1269], ["O", "8f", 0.1374, 0.0132, 0.9946], ["O", "8f", 0.142, 0.2749, 0.692]], "relaxed_in": "r²SCAN", "starting_structure": "a measured one from the Crystallography Open Database"}, "values": {"bulk_modulus_GPa": 99.3, "shear_modulus_GPa": 53.0, "young_modulus_GPa": 135, "poisson_ratio": 0.27, "elastically_stable": true, "elastic_constants_GPa": {"C11": 198, "C12": 62.0, "C13": 61.9, "C22": 173, "C23": 67.0, "C33": 206, "C44": 67.4, "C55": 35.0, "C66": 53.6, "C15": 30.6, "C25": 21.5, "C35": 12.3, "C46": 14.6}, "density_g_per_cm3": 4.87, "hydrostatic_bulk_modulus_GPa": 92.0, "bulk_modulus_bounds_GPa": [92.0, 107], "shear_modulus_bounds_GPa": [49.1, 56.9], "universal_anisotropy_index": 0.95, "bulk_over_shear_modulus": 1.87, "young_moduli_along_x_y_z_GPa": [153, 137, 171], "linear_compressibilities_along_x_y_z_per_TPa": [3.96, 4.17, 2.73], "longitudinal_sound_speed_km_per_s": 5.91, "transverse_sound_speed_km_per_s": 3.3, "mean_sound_speed_km_per_s": 3.68, "debye_temperature_K": 486, "minimum_lattice_thermal_conductivity_W_per_m_K": 1.4}, "ground_state": {"method": "r²SCAN", "program": "dft", "energy_above_hull_meV_per_atom": 0, "magnetic_order": "none"}, "run_times": {"this_property": ["r²SCAN relaxation in a fixed cell for the elastic constants, 4 runs (20 atoms, 90 k-points): from 48 s (2 steps) to 3.2 min (6 steps) on 4 vCPUs (Intel Xeon), summing to 10 min.", "r²SCAN relaxation in a fixed cell for the elastic constants, 4 runs (20 atoms, 90 k-points): from 22 s to 43 s (both of those: 6 steps) on 16 vCPUs (Intel Xeon), summing to 2.4 min.", "r²SCAN relaxation in a fixed cell for the elastic constants (20 atoms, 90 k-points, 5 steps): 4 s on one H100 GPU.", "Together these used 79 vCPU-minutes and 4 s of an H100."]}}